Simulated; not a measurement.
{"step": "MoO2Cl* → MoO2* + Cl*", "face": "Mo₅Si₃(110)", "about": "Part of a network of reactions for the thermal atomic layer deposition of Mo5Si3 on itself. The slab was cut from the crystal at rev-vdW-DF2's lattice (a = 9.661, c = 4.905 Å), and is 6.8 Å thick, with its lowest 39% of atoms held and Si outermost. In rev-vdW-DF2 it had the lowest surface energy of 18 endings of 3 low-index faces that aren't polar, each in its smallest cell, at chemical potentials midway between those of the film's equilibria with its two neighbouring solids. In rev-vdW-DF2's tests of this slab with Cl, CO and an adatom, a finer k-mesh than the energies' moved an energy of adsorption by up to 0.01 eV (0.7%), a wider cell (where the site was the same) by 0.010 eV (0.5%), and more held layers by 0.11 eV (5.8%), where the percentages are of those energies' mean size.", "method": "Plane-wave PAW DFT in our DFT code. rev-vdW-DF2 made the structures and vibrations, from starts that learned potentials proposed, and r²SCAN+rVV10, optB88-vdW and RPBE are single points on those structures. optB88-vdW is close kin to rev-vdW-DF2, so their agreement shows little, and RPBE has no dispersion, so it binds large fragments too weakly. A star marks what is adsorbed. Each fragment is alone in its cell on a clean face, where a film that grows is crowded and rough. Energies are electronic, with no zero-point energy unless they say so. The slab is Mo30Si24, with its lowest 21 atoms held, in a cell of 1.01 nm² by 22.5 Å, with a dipole correction. Its k-mesh is 2×2 shifted for structures and 3×3 for energies, which are extrapolated from a Gaussian smearing of 0.2 eV. Each energy had a search for lower electronic states. rev-vdW-DF2's also tested for a magnet, and the other methods have spin only where it found one. Wavenumbers are with the slab held still, so by the reduced mass the stretch of a bond to one of its atoms is too low, by up to about half where that atom is much the lighter. Reactants and products are each at their lowest found, and apart, from runs that aren't among those timed here. Atoms count as bonded within 1.22 times the sum of their covalent radii plus 0.1 Å, and hollows of different stacking aren't told apart.", "search": "The learned potential PET-MAD began 18 scans and 40 guesses with the bonds half made, and refined the lowest, which it also tried at 24 other places. Another learned potential climbed from 32 copies of the lowest tops. DFT tried 3 of the lowest paths, and a lower one may exist. Moves between sites and conformers are taken to be faster than the step. One calculator jumped between all these structures, which is the likely cause of any warning on its trajectory's energy.", "known_errors": ["Against 15 barriers of small molecules on Ru, Rh, Ir and NiAl, derived from measurements (three are those of functionals that match molecular beams, one of them RPBE), the mean absolute error was 0.41 eV (46% of the mean size) in rev-vdW-DF2, 0.50 (55%) in r²SCAN+rVV10, 0.35 (39%) in optB88-vdW and 0.16 (18%) in RPBE. On average rev-vdW-DF2 put the 7 from the gas 0.56 eV (77%) too low, the 5 splittings on the surface 0.29 eV (31%) too low and the 3 recombinations 0.28 eV (22%) too high. In rev-vdW-DF2, 29 differences between them of over 0.2 eV (0.87 on average) were 58% off, and 86% had the right sign. So rev-vdW-DF2 missed our pass mark (0.2 eV and 25%, with differences under 50% off and 85% right in sign). RPBE met it. Trends between faces are barely tested. No measured case had a halogen, a precursor or a large ligand, or was on Mo or a silicide.", "In all 26 whole reactions that were checked against tabulated enthalpies (of metal halides, carbonyls and RuO₄), all four methods put the way from the gaseous precursor to the film too far uphill, by a mean 1.6 to 1.9 eV a molecule (47% to 57% of the mean size). Their spread doesn't show this error, and how it's shared among the steps is unknown.", "A random 162 steps were searched again on PET-MAD alone, about three times as hard and from another seed. In rev-vdW-DF2 its top was over 0.1 eV lower (about 14% of a typical barrier) in 24, and that much higher in 11. Only 10 of the lower ones were converged saddles that lead to the products, and those were at most 0.5 eV lower.", "As a test of the program alone, VASP made r²SCAN+rVV10 single points on the same structures for 1099 steps of smaller fragments without spin. Its barriers differed from our DFT code's by a mean 0.004 eV (0.6% of their mean size), and by at most 0.03."], "outcome": "The top is a saddle that was converged on DFT's forces, with a negative curvature along its mode. DFT relaxations from its two sides gave the structures before and after it. Those could stop at 0.05 eV/Å, so either may be a shelf and no true minimum. The saddle's mode hardly changes the reacting Mo–Cl distance, so it's mainly another motion, such as a turn, a slide or an approach to the slab.", "top_above_the_reactants_eV": {"r²SCAN+rVV10": 0.84, "optB88-vdW": 0.68, "RPBE": 0.55}, "reaction_energy_eV": {"rev-vdW-DF2": -0.01, "r²SCAN+rVV10": 0.04, "optB88-vdW": -0.04, "RPBE": -0.3, "range": "0.34 eV, of values near zero (0.08 eV without RPBE)", "signs": "differ"}, "rates": {"about": "By transition-state theory, at kT/h over the highest in free energy of the top and the two sides, with no tunnelling, diffusion or count of equivalent paths. Where two fragments meet, a constant is per site, and is to be multiplied by both coverages. The adsorbate's atoms vibrate harmonically on a rigid slab, with imaginary modes and those under 50 cm⁻¹ raised to that, which understates the entropy of what is loosely bound.", "°C": [200, 300, 400], "forward": {"rev-vdW-DF2_zero_point_change_to_the_top_eV": -0.03, "rev-vdW-DF2_prefactor_over_the_top_at_300_°C_per_s": "1.5e+13", "log10_rate_constant_per_s": {"rev-vdW-DF2": [6.0, 7.3, 8.2], "r²SCAN+rVV10": [4.4, 6.0, 7.1], "optB88-vdW": [6.1, 7.4, 8.3], "RPBE": [7.6, 8.6, 9.3], "range": [3.2, 2.6, 2.2], "range_without_RPBE": [1.7, 1.4, 1.2]}}, "backward": {"rev-vdW-DF2_zero_point_change_to_the_top_eV": -0.02, "rev-vdW-DF2_prefactor_over_the_top_at_300_°C_per_s": "1.9e+12", "log10_rate_constant_per_s": {"rev-vdW-DF2": [4.9, 6.2, 7.1], "r²SCAN+rVV10": [3.9, 5.3, 6.4], "optB88-vdW": [4.7, 6.0, 6.9], "RPBE": [3.4, 4.9, 6.0], "range": [1.5, 1.3, 1.1], "range_without_RPBE": [1.0, 0.9, 0.7]}}}, "in_rev-vdW-DF2": {"apart": {"MoO2Cl*": "Mo to 3 Mo and 3 Si; Cl to 2 Mo; O to 1 Si; O to 2 Mo", "MoO2*": "Mo to 3 Mo and 3 Si; O to 2 Mo", "Cl*": "Cl to 2 Mo"}, "along_the_path": {"before": {"eV_against_the_top_on_the_structures_mesh": -0.71, "parting_Mo1–Cl2_Å": 2.8, "bonded": "Mo to 3 Mo and 3 Si; Cl to 2 Mo; O to 1 Si; O to 2 Mo"}, "top": {"eV_against_the_top_on_the_structures_mesh": 0.0, "parting_Mo1–Cl2_Å": 3.32, "bonded": "Mo to 3 Mo and 3 Si; Cl to 2 Mo; O to 2 Mo"}, "after": {"eV_against_the_top_on_the_structures_mesh": -0.52, "parting_Mo1–Cl2_Å": 3.4, "bonded": "Mo to 3 Mo and 3 Si; Cl to 2 Mo; O to 2 Mo"}}, "at_the_top": {"bonds_to_the_slab_Å": {"Mo1–Si(s)": [2.44, 2.47, 2.68], "Mo1–Mo(s)": [2.85, 2.94, 3.26], "Cl2–Mo(s)": [2.48, 2.48], "O4–Mo(s)": [2.07, 2.12]}, "own_bonds_Å": {"Mo1–O3": 1.77, "Mo1–O4": 2.04}, "bader_charge_e": -1.39, "bader_charges_e": {"Mo1": 1.11, "Cl2": -0.54, "O3": -0.89, "O4": -1.07}, "work_function_eV": {"clean": 4.92, "with_it": 5.23}, "d_band_centre_of_the_bonded_atoms_when_clean_eV": -0.34, "largest_move_of_a_slab_atom_Å": 0.33, "wavenumbers_cm-1": "220i 87 96 160 176 189 234 259 265 372 471 782", "structure_Å": "Mo1 0.00 0.00 0.77; Cl2 1.14 -3.10 1.16; O3 1.24 -0.03 2.03; O4 -2.02 0.23 0.61; Mo(s) 0.98 0.49 -1.95; Si(s) -0.61 -1.46 -1.12; Mo(s) 2.03 -1.96 -0.86; Mo(s) -1.67 1.50 -0.98; Si(s) 2.56 0.49 0.15; Si(s) 0.76 2.21 0.04; Mo(s) 0.19 -3.98 -0.96; Mo(s) -3.36 -0.54 -0.84"}}, "run_times": ["a search for a fragment's poses with the learned potential PET-MAD (58 atoms): 459 s on 16 vCPUs (Intel Xeon).", "a search for a step's saddles with the learned potential PET-MAD (58 atoms): 765 s on 16 vCPUs (Intel Xeon).", "rev-vdW-DF2 search for a saddle and its ends in our DFT code, with the learned potential PET-MAD choosing the steps, 2 runs (58 atoms): 235 to 917 s each on 16 vCPUs (AMD EPYC).", "rev-vdW-DF2 relaxation of a slab in our DFT code (54 atoms): 20 s on 16 vCPUs (AMD EPYC).", "rev-vdW-DF2 single point on a slab in our DFT code, with a search for lower electronic states, 3 runs (54 to 58 atoms): 14 to 272 s each on 16 vCPUs (AMD EPYC, Intel Xeon).", "r²SCAN+rVV10 single point on a slab in our DFT code, with a search for lower electronic states, 2 runs (54 to 58 atoms): 74 to 105 s each on 16 vCPUs (AMD EPYC, Intel Xeon).", "optB88-vdW single point on a slab in our DFT code, with a search for lower electronic states, 2 runs (54 to 58 atoms): 19 to 168 s each on 16 vCPUs (AMD EPYC, Intel Xeon).", "RPBE single point on a slab in our DFT code, with a search for lower electronic states, 2 runs (54 to 58 atoms): 16 to 22 s each on 16 vCPUs (AMD EPYC).", "searches for saddles and their ends with a learned potential, and not DFT (58 atoms): 27 s on one shared H100.", "rev-vdW-DF2 force constants of an adsorbate by finite differences in our DFT code (58 atoms): 198 s on 16 vCPUs (AMD EPYC)."]}